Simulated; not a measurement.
{"material": "ZrO2 with Si on 6.25% of the cation sites and uncompensated vacancies on 3.12% of the O sites, stress-free", "series": ["ZrO2 with 2 Si on cation sites and n uncompensated anion vacancies, in a cell of 32 formula units, stress-free: the number n changes", "Fluorite oxides with 2 Si on cation sites and 2 uncompensated anion vacancies, in a cell of 32 formula units, stress-free: the host changes", "ZrO2 with n Si on cation sites and 2 uncompensated anion vacancies, in a cell of 32 formula units, stress-free: the number n changes", "ZrO2 with 2 X on cation sites and 2 uncompensated anion vacancies, in a cell of 32 formula units, stress-free: the element X changes"], "method": "Plane-wave PAW DFT in our DFT code, with static nuclei, in a neutral periodic cell of 32 formula units, Zr30Si2O62. Structures were searched with the learned potential PET-MAD, which also proposed the steps, and relaxed on r²SCAN+rVV10's forces at the k-point (¼, ¼, ¼). Values in r²SCAN, PBEsol and LDA are each relaxed again in that functional, on its own lattice, and HSE06's are single points on the r²SCAN+rVV10 structures. Energies, gaps and charges are taken on four k-points that include Γ, after a search for lower electronic states, which also tries spin in the main method, and in the others if the gap is narrow. A gap is between the last filled and the first empty level there, a defect's included. The smooth cutoff is centred at 570 eV, or 510 eV in HSE06. The cell's edges are free and its angles held. The polar phase's long axis is a, its polar and spacer layers alternate along b, and its polar axis is c. Space groups are those of the pure oxides. The starting state was tested for a plateau by relaxing its atoms further, towards 0.001 eV/Å, and then its cell if they moved, and any fall of over 0.5 meV per formula unit was kept. The reversed states and any minimum on a route weren't tested so. The cations are in one fixed quasi-random arrangement. Coordinations are Hoppe's effective ones, with their weighted bond lengths. The dopants' and vacancies' sites aren't searched again in the reversed state, so it can differ in energy. Uniform reversal is a climbing elastic band on which the rows of anions along c are held in step, as is the ions' net shift along a and b. The atoms are otherwise free. A barrier is its top over the starting state. That top wasn't tested for a second unstable direction, so a lower way may lie beside it. The polarisation is half the charge that a reversal moves along c, by Berry phases. Those phases, and the images' and the reversed state's energies, are at (¼, ¼, ¼). The steepest slope is the field along c at which the band's own path would run downhill throughout. Nothing is relaxed in a field, so it only estimates the intrinsic coercive field. Real films switch by nuclei and moving walls, at lower fields.", "known_errors": ["The checks against measurements give mean differences, for r²SCAN+rVV10 unless another method is named. Our marks were set beforehand. A value's is in brackets, and changes between compositions or stresses have to be within 50% of their size, with 80% going the right way.", "The polarisation by the tetragonal route, against spontaneous ones inferred from Y-doped HfO2 films: 12% off on 3 values (mark 20%). This met our marks.", "That polarisation, against √3 times the remanent one of (111) HfO2 films with Ce, Y or Zr: 2.1 times as large on 5 values (mark 20%); the changes are 46% off; 2 of 2 go the right way. This missed our marks. A remanent value counts only the part of a film that is polar and switches.", "The steepest slope of a uniform reversal's energy against its polarisation, on the route where it's least, against the coercive fields along c of (111) HfO2 films with Ce, Y or Zr: 7.7 times as large on 5 values (mark 50%). This missed our marks. Films switch by nuclei and moving walls.", "Barriers have no measured values. Other dopants weren't checked, nor the effects of vacancies or strain.", "VASP's r²SCAN+rVV10 differs by 4% on 22 barriers (of 74 meV per formula unit on average).", "In undoped crystals, on 24 barriers (of 106 meV per formula unit on average), the differences from the RPA are 5% for r²SCAN+rVV10, 7% for r²SCAN, 5% for PBEsol, 9% for LDA and 12% for HSE06.", "The free path is searched twice, the second time harder, and the lower sound one is kept. ", "Our DFT code warns that the Berry phases' mesh is coarse, but 2×2×4 k-points changed 15 polarisations by 0.3% at most.", "Another quasi-random arrangement of the dopants changed 48 uniform barriers by 11% on average, and 37 meV per formula unit at most."], "starting_state": {"r²SCAN+rVV10": {"a_b_c_A": [5.266, 5.04, 5.05], "volume_per_cation_site_A3": 33.51, "by_element": {"Si": {"coordination": 4.4, "bond_A": 1.741, "bader_charge_e": 2.7}, "Zr": {"coordination": 6.4, "bond_A": 2.137, "bader_charge_e": 2.64}, "O": {"coordination": 3.1, "bond_A": 2.093, "bader_charge_e": -1.36}}, "mean_anion_shifts_from_fluorite_A": {"tetragonal_along_a": 0.37, "polar_along_c": 0.234, "antipolar_along_c": 0.233}}, "gap_eV": {"r²SCAN+rVV10": 1.39, "HSE06": 2.03}}, "uniform_reversal": {"by the tetragonal structure": {"motion": "The threefold oxygens go back through their fluorite sites, and the same layers end polar.", "no_band_to_a_reversed_state": "In r²SCAN+rVV10 the reversed state relaxed to a structure nearer to the tetragonal phase. It ended 0.25 Å rms from the pure tetragonal phase, with 0 atoms over 0.7 Å from its sites, and 12% of the way to the antipolar phase.", "barrier_to_the_tetragonal_phase_meV_per_formula_unit": {"r²SCAN+rVV10": 13.4, "HSE06": 12.2}, "r²SCAN+rVV10": {"tetragonal_minimum": "yes", "anions'_mean_travel_against_the_cations_A": 0.19, "effective_charge_of_an_anion_over_that_travel_e": -1.97, "images": {"charge_switched_uC_per_cm2": [0.0, 4.5, 9.2, 13.4, 21.4, 28.3, 34.7], "energy_meV_per_formula_unit": [0.0, 3.8, 11.0, 13.5, 8.7, 1.3, -2.2], "largest_force_left_eV_per_A": 0.05}}, "top": {"r²SCAN+rVV10": {"a_b_c_A": [5.252, 5.06, 5.059], "volume_per_cation_site_A3": 33.61, "by_element": {"Si": {"coordination": 3.5, "bond_A": 1.683, "bader_charge_e": 2.7}, "Zr": {"coordination": 6.2, "bond_A": 2.134, "bader_charge_e": 2.64}, "O": {"coordination": 3.0, "bond_A": 2.083, "bader_charge_e": -1.36}}, "mean_anion_shifts_from_fluorite_A": {"tetragonal_along_a": 0.34, "polar_along_c": 0.159, "antipolar_along_c": 0.134}}, "gap_eV": {"r²SCAN+rVV10": 1.5, "HSE06": 2.15}}}, "with the layers changing roles": {"motion": "The spacer layers turn polar as the polar ones turn into spacers. Halfway is the Pbcn structure, or the tetragonal one where the antipolar shift vanishes.", "no_band_to_a_reversed_state": "In r²SCAN+rVV10 the reversed state relaxed to a structure nearer to the tetragonal phase. It ended 0.21 Å rms from the pure tetragonal phase, with 0 atoms over 0.7 Å from its sites, and 9% of the way to the antipolar phase."}, "across the cation planes": {"motion": "The threefold oxygens go on through a plane of cations, by the Pbcm structure. That moves charge the opposite way to the other two routes.", "barrier_meV_per_formula_unit": {"r²SCAN+rVV10": 177.8, "r²SCAN": 185.1, "PBEsol": 177.1, "LDA": 173.6, "HSE06": 201.7}, "polarisation_uC_per_cm2": {"r²SCAN+rVV10": 75.5, "r²SCAN": 76.9, "PBEsol": 74.4, "LDA": 74.4}, "steepest_slope_as_a_field_there_and_back_MV_per_cm": {"r²SCAN+rVV10": [17.9, 17.0], "r²SCAN": [18.1, 18.4], "PBEsol": [17.7, 17.2], "LDA": [17.4, 23.3]}, "reversed_state's_energy_meV_per_formula_unit": {"r²SCAN+rVV10": 39.8, "r²SCAN": 36.1, "PBEsol": 39.5, "LDA": 43.5}, "r²SCAN+rVV10": {"anions'_mean_travel_against_the_cations_A": 0.784, "effective_charge_of_an_anion_over_that_travel_e": -2.08, "images": {"charge_switched_uC_per_cm2": [0.0, 8.3, 18.8, 31.5, 46.4, 62.6, 78.3, 96.2, 112.4, 127.0, 136.4, 144.6, 150.9], "energy_meV_per_formula_unit": [0.0, 8.6, 37.5, 84.4, 131.4, 167.6, 177.7, 167.1, 142.9, 96.3, 63.4, 44.0, 39.8], "largest_force_left_eV_per_A": 0.06}}, "top": {"r²SCAN+rVV10": {"a_b_c_A": [5.31, 4.971, 5.014], "volume_per_cation_site_A3": 33.09, "by_element": {"Si": {"coordination": 3.4, "bond_A": 1.691, "bader_charge_e": 2.6}, "Zr": {"coordination": 6.0, "bond_A": 2.126, "bader_charge_e": 2.63}, "O": {"coordination": 2.9, "bond_A": 2.068, "bader_charge_e": -1.35}}, "mean_anion_shifts_from_fluorite_A": {"tetragonal_along_a": 0.384, "polar_along_c": 0.636, "antipolar_along_c": 0.598}}, "gap_eV": {"r²SCAN+rVV10": 1.31, "HSE06": 1.87}}}}, "lowest_free_path_found": {"no_result": "PET-MAD would relax an uncompensated vacancy as a charged one, so it searched for a free path with those filled. "}, "changes": {"from": "ZrO2 with Si on 6.25% of the cation sites, stress-free", "the barrier to uniform reversal across the cation planes, in meV per formula unit": {"r²SCAN+rVV10": 9.5, "r²SCAN": 4.7, "PBEsol": 7.6, "LDA": 7.3, "HSE06": 2.8, "methods_agree_on_the_sign": "yes"}, "the polarisation that reverses across the cation planes, in μC/cm²": {"r²SCAN+rVV10": -4.4, "r²SCAN": -4.4, "PBEsol": -4.6, "LDA": -4.4, "methods_agree_on_the_sign": "yes"}}, "r²SCAN+rVV10_structure_at_the_top_across_the_cation_planes": {"cell_A": [[10.62, 0.0, 0.0], [0.0, 9.941, 0.0], [0.0, 0.0, 10.029]], "fractional_positions": {"Si": "0.0729 0.9441 0.9072; 0.1842 0.5019 0.2293", "Zr": "0.0156 0.0157 0.4801; 0.9810 0.2233 0.2197; 0.9740 0.2341 0.7331; 0.0172 0.5061 0.9565; 0.0104 0.5022 0.4749; 0.9810 0.7503 0.2341; 0.9808 0.7297 0.7156; 0.2313 0.0112 0.2340; 0.2496 0.0103 0.7252; 0.2596 0.2367 0.9796; 0.2645 0.2449 0.4890; 0.2290 0.5024 0.7210; 0.2745 0.7343 0.9772; 0.2699 0.7316 0.4692; 0.5139 0.0181 0.9890; 0.5157 0.0162 0.4711; 0.4730 0.2609 0.2264; 0.4883 0.2393 0.7270; 0.5190 0.5141 0.9793; 0.5127 0.5226 0.4607; 0.4842 0.7388 0.2080; 0.4833 0.7431 0.7248; 0.7295 0.0187 0.2300; 0.7324 0.0137 0.7327; 0.7639 0.2369 0.9829; 0.7635 0.2464 0.4797; 0.7412 0.5182 0.2205; 0.7286 0.5132 0.7284; 0.7709 0.7493 0.9711; 0.7624 0.7422 0.4745", "O": "0.1421 0.1666 0.1216; 0.1191 0.1539 0.3659; 0.1267 0.1408 0.6167; 0.1088 0.1111 0.8725; 0.0521 0.4177 0.2557; 0.1868 0.4234 0.5114; 0.0402 0.4282 0.7336; 0.1887 0.4093 0.9250; 0.1528 0.5969 0.0944; 0.1383 0.6287 0.3336; 0.1188 0.6512 0.5868; 0.1235 0.6536 0.8425; 0.0552 0.9269 0.2096; 0.1919 0.9151 0.4350; 0.0622 0.9169 0.7254; 0.3715 0.1045 0.1092; 0.3686 0.1136 0.3527; 0.3788 0.0989 0.6005; 0.3708 0.1039 0.8575; 0.2899 0.3841 0.2309; 0.4399 0.3345 0.4598; 0.3069 0.3153 0.7122; 0.4337 0.3319 0.0056; 0.3809 0.6186 0.3354; 0.3737 0.5956 0.5940; 0.3729 0.5956 0.8528; 0.3020 0.8251 0.1798; 0.4391 0.8328 0.4878; 0.3011 0.8210 0.7185; 0.4392 0.8348 0.9563; 0.6177 0.1628 0.1073; 0.6203 0.1601 0.3499; 0.6240 0.1514 0.6011; 0.6151 0.1527 0.8578; 0.5555 0.4423 0.2163; 0.6884 0.4276 0.4672; 0.5513 0.4248 0.7387; 0.7007 0.4304 0.9736; 0.6356 0.6587 0.0976; 0.6292 0.6580 0.3478; 0.6214 0.6491 0.6014; 0.6251 0.6583 0.8532; 0.5494 0.9314 0.2154; 0.6913 0.9280 0.4641; 0.5538 0.9273 0.7220; 0.6917 0.9295 0.9761; 0.8598 0.1056 0.1086; 0.8750 0.1003 0.3567; 0.8740 0.0920 0.6057; 0.8584 0.1121 0.8506; 0.8103 0.3334 0.2332; 0.9439 0.3184 0.4987; 0.7976 0.3267 0.7130; 0.9457 0.3241 0.9823; 0.8913 0.6145 0.0970; 0.8749 0.6022 0.3513; 0.8691 0.5965 0.5978; 0.8728 0.6045 0.8484; 0.8077 0.8297 0.2288; 0.9467 0.8242 0.4683; 0.8048 0.8261 0.7215; 0.9533 0.8493 0.9515"}}, "run_times": ["tighter r²SCAN+rVV10 relaxations of the phases in our DFT code, 4 runs (94 atoms): 46 to 81 s each on 8 vCPUs (AMD EPYC, Intel Xeon).", "one route's r²SCAN+rVV10 relaxations and elastic bands in our DFT code, with starts and steps from PET-MAD, 3 runs (94 atoms): 565 to 3,298 s each on 8 vCPUs (AMD EPYC).", "a search for paths with PET-MAD, and its r²SCAN+rVV10 saddles in our DFT code, 2 runs: 529 to 703 s each on 16 vCPUs (AMD EPYC).", "r²SCAN+rVV10 single points in our DFT code, with a search for lower electronic states and Bader charges (94 atoms): 1,329 s on 16 vCPUs (AMD EPYC).", "the phases, bands and saddle relaxed again in r²SCAN, in our DFT code, with steps from PET-MAD (94 atoms): 1,333 s on 8 vCPUs (AMD EPYC).", "tighter r²SCAN relaxations of the phases in our DFT code (94 atoms): 193 s on 8 vCPUs (AMD EPYC).", "r²SCAN single points in our DFT code, with a search for lower electronic states (94 atoms): 193 s on 16 vCPUs (AMD EPYC).", "the phases, bands and saddle relaxed again in PBEsol, in our DFT code, with steps from PET-MAD (94 atoms): 1,718 s on 8 vCPUs (AMD EPYC).", "tighter PBEsol relaxations of the phases in our DFT code (94 atoms): 144 s on 8 vCPUs (AMD EPYC).", "PBEsol single points in our DFT code, with a search for lower electronic states (94 atoms): 60 s on 16 vCPUs (AMD EPYC).", "the phases, bands and saddle relaxed again in LDA, in our DFT code, with steps from PET-MAD (94 atoms): 1,730 s on 8 vCPUs (AMD EPYC).", "tighter LDA relaxations of the phases in our DFT code (94 atoms): 154 s on 8 vCPUs (AMD EPYC).", "LDA single points in our DFT code, with a search for lower electronic states (94 atoms): 58 s on 16 vCPUs (AMD EPYC).", "HSE06 single points in our DFT code, with a search for lower electronic states (94 atoms): 173 s on one H200.", "r²SCAN+rVV10 single points in our DFT code, with a search for lower electronic states and Berry phases (94 atoms): 705 s on 16 vCPUs (AMD EPYC).", "r²SCAN single points in our DFT code, with a search for lower electronic states and Berry phases (94 atoms): 389 s on 16 vCPUs (AMD EPYC).", "PBEsol single points in our DFT code, with a search for lower electronic states and Berry phases (94 atoms): 128 s on 16 vCPUs (AMD EPYC).", "LDA single points in our DFT code, with a search for lower electronic states and Berry phases (94 atoms): 100 s on 16 vCPUs (AMD EPYC)."]}